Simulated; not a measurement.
{"fragment": "Ir(CH3NC(CH3)NCH2)(CO)2", "formula": "IrC6H8N2O2", "covered_by": "B*, 38 in the cell, or 23.6 a nm²", "face": "Ir(111)", "about": "Part of a network of reactions for the thermal atomic layer deposition of Ir on itself. The slab was cut from the crystal at rev-vdW-DF2's lattice (a = 3.859 Å), and is 11.1 Å thick, with its lowest 67% of atoms held. In rev-vdW-DF2's tests of this slab with Cl, CO and an adatom, a finer k-mesh than the energies' moved an energy of adsorption by up to 0.02 eV (1.0%), a wider cell (where the site was the same) by 0.05 eV (2.3%), and more held layers by 0.06 eV (2.9%), where the percentages are of those energies' mean size.", "method": "Plane-wave PAW DFT in our DFT code. rev-vdW-DF2 made the structures and vibrations, from starts that learned potentials proposed, and r²SCAN+rVV10, optB88-vdW and RPBE are single points on those structures. optB88-vdW is close kin to rev-vdW-DF2, so their agreement shows little. RPBE has no dispersion, so it binds large fragments too weakly, to the slab and to each other. A star marks what is adsorbed. Energies are electronic, with no zero-point energy unless they say so. PET-MAD ran with D3 dispersion. The slab is Ir150, with its lowest 100 atoms held, in a cell of 1.61 nm² by 30 Å, with a dipole correction. Its k-mesh is 2×2 shifted for structures and 3×3 shifted for energies, which are extrapolated from a Gaussian smearing of 0.2 eV. Each energy had a search for lower electronic states. rev-vdW-DF2's also tested for a magnet, and the other methods have spin only where it found one. In a bond or a structure the slab's atoms are marked (s) and the layer's (l), and z is from the slab's highest atom under the layer alone. Atoms count as bonded within 1.22 times the sum of their covalent radii plus 0.1 Å, and hollows of different stacking aren't told apart. Wavenumbers are with the slab held still, so by the reduced mass the stretch of a bond to one of its atoms is too low, by up to about half where that atom is much the lighter. The layer is held still too, so the stretch of a heavy atom's bond to one of its light atoms can be several times too low. The layer serves as the surface. Its atoms stay near their places in the lowest arrangement found in which all touch the slab, and none of the slab's moves by over about 1.8 Å. Each energy is taken against that layer alone. Whatever the equation names is added to the whole layer. Whether such a layer would form, or last at a process's temperature, isn't tested here.", "the_layer_alone_in_rev-vdW-DF2": {"copies_by_their_bonds": {"B to 3 Ir": 15, "B to 2 Ir": 12, "B to 1 Ir": 11}, "contacts_of_bonding_length_between_copies": {"B–B": 60}}, "known_errors": ["Against 9 binding energies of H, O and small molecules on Ru, Rh and Ir, derived from measurements, the mean absolute error was 0.33 eV (29% of the mean size) in rev-vdW-DF2, 0.49 (43%) in r²SCAN+rVV10, 0.33 (29%) in optB88-vdW and 0.29 (25%) in RPBE. In rev-vdW-DF2, all of them were too strong. RPBE's error is mostly that of NH₃ and two alkanes, which it binds too weakly or not at all. In rev-vdW-DF2, 7 differences between them of over 0.2 eV (0.61 on average) were 25% off, and 100% had the right sign. So rev-vdW-DF2 missed our pass mark (0.2 eV and 25%, with differences under 50% off and 85% right in sign). Trends between faces are barely tested. No measured case had a halogen, a precursor or a large ligand, or was on Mo or a compound.", "In all 26 whole reactions that were checked against tabulated enthalpies (of metal halides, carbonyls and RuO₄), all four methods put the way from the gaseous precursor to the film too far uphill, by a mean 1.6 to 1.9 eV a molecule (47% to 57% of the mean size). Their spread doesn't show this error, and how it's shared among the steps is unknown.", "That check is of clean faces. Among spectators only two values were checked, water's binding among O on Ru and CO's barrier to burning among O on Rh (with 0.44 of a layer, against the measured 0.5), and the mean absolute error was 0.18 eV (20% of the mean size) in rev-vdW-DF2, 0.33 (37%) in r²SCAN+rVV10, 0.18 (21%) in optB88-vdW and 0.27 (30%) in RPBE. These are too few for a pass.", "A lower arrangement may exist. A fragment that is no step's reactant has seldom had such a start.", "Of 161 random states and tops on covered faces, a search twice as long from another seed found one lower by over 0.1 eV for 29 (18%), by 1.12 eV at most, and only a higher one for 25. It found one for 1 of the 2 that had none.", "In 14 random cases with no spin in the narrower cells, VASP's r²SCAN+rVV10 gave the saddles' heights over their two ends within 0.008 eV of this program's on average (1.0% of their mean size), and 0.04 eV at worst."], "search": "The learned potential PET-MAD relaxed 112 starts, and then 96 changes to the lowest. Another learned potential relaxed the lowest again, with more starts. DFT relaxed 2 of the proposed structures.", "reaction": "Ir(solid) + 6 CH4(g) + 2 NH3(g) + 2 H2O(g) → Ir(CH3NC(CH3)NCH2)(CO)2* + 13 H2(g)", "its_energy_eV": {"covered": {"rev-vdW-DF2": 4.27, "r²SCAN+rVV10": 5.24, "optB88-vdW": 3.99, "RPBE": 7.17, "range": "3.18 eV, 62% of their mean size (1.25 eV without RPBE)", "signs": "agree"}, "clean": {"rev-vdW-DF2": 5.85, "r²SCAN+rVV10": 6.51, "optB88-vdW": 5.64, "RPBE": 9.0}}, "rise_from_the_clean_face_eV": {"rev-vdW-DF2": -1.58, "r²SCAN+rVV10": -1.27, "optB88-vdW": -1.65, "RPBE": -1.84, "range": "0.57 eV, 36% of their mean size (0.38 eV without RPBE)", "signs": "agree"}, "in_rev-vdW-DF2": {"bonded": "Ir to 3 B; C to 1 B; N to 2 B; N to 1 B", "bonded_on_the_clean_face": "Ir to 3 Ir; C to 1 Ir (×2); N to 2 Ir; N to 1 Ir", "bonds_to_the_slab_Å": {"Ir1–B(l)": [2.2, 2.27, 2.33], "C2–B(l)": [1.59], "N5–B(l)": [1.58, 1.61], "N11–B(l)": [1.5]}, "own_bonds_Å": {"C2–N5": 1.51, "Ir1–C6": 2.16, "N5–C6": 1.53, "C6–C7": 1.5, "Ir1–N11": 2.3, "C6–N11": 1.43, "N11–C12": 1.48, "Ir1–C16": 1.91, "C16–O17": 1.15, "Ir1–C18": 1.86, "C18–O19": 1.16}, "bader_charge_e": -1.76, "bader_charges_e": {"Ir1": 0.44, "C2": -0.28, "N5": -1.43, "C6": 0.44, "C7": 0.05, "N11": -1.29, "C12": 0.32, "C16": 0.94, "O17": -1.09, "C18": 0.98, "O19": -1.1}, "work_function_eV": {"the_layer_alone": 5.33, "with_it": 4.27}, "structure_Å": "Ir1 0.00 0.00 3.50; C2 3.49 2.20 2.57; H3 3.49 3.17 3.09; H4 4.07 1.48 3.16; N5 2.06 1.74 2.48; C6 1.32 1.68 3.82; C7 2.13 1.88 5.06; H8 1.52 1.68 5.95; H9 2.53 2.91 5.13; H10 2.98 1.19 5.08; N11 0.03 2.29 3.68; C12 -0.65 2.84 4.87; H13 -1.71 2.99 4.61; H14 -0.57 2.17 5.73; H15 -0.21 3.82 5.12; C16 -1.37 -0.17 4.82; O17 -2.20 -0.30 5.61; C18 0.79 -1.61 4.00; O19 1.21 -2.62 4.38; B(l) 1.76 0.24 2.08; B(l) 0.22 0.09 1.18; B(l) -1.28 -0.83 1.91; B(l) 4.12 2.38 1.12; B(l) 1.23 2.62 1.41; B(l) -0.17 3.04 2.39"}, "doubts": ["Some of these results are doubtful; see the notes after them."], "notes_on_the_results": {"doubts": ["Ir(CH3NC(CH3)NCH2)(CO)2* moves distant atoms of the slab or the layer by up to 0.77 Å, so its energy may include a change of the face itself."]}, "run_times": ["a search for a fragment's layers with the learned potential PET-MAD (188 atoms): 7,810 s on 16 vCPUs (Intel Xeon).", "anneals by molecular dynamics, and relaxations with a learned potential, and not DFT (188 atoms): 107 s on one shared H100.", "relaxations with a learned potential, and not DFT, 2 runs (188 to 207 atoms): 2 to 50 s each on one shared H100.", "rev-vdW-DF2 relaxation of a slab in our DFT code, 7 runs (188 to 207 atoms): 295 to 1,320 s each on 16 vCPUs (AMD EPYC).", "a run of our DFT code that needed more memory, 2 runs (188 atoms): 240 to 530 s each on 16 vCPUs (AMD EPYC, Intel Xeon).", "rev-vdW-DF2 single point on a slab in our DFT code, with a search for lower electronic states, 3 runs (188 to 207 atoms): 650 to 2,193 s each on 32 vCPUs (AMD EPYC, Intel Xeon).", "a search for a fragment's poses with the learned potential PET-MAD (207 atoms): 3,828 s on 16 vCPUs (AMD EPYC).", "r²SCAN+rVV10 single point on a slab in our DFT code, with a search for lower electronic states (188 atoms): 1,366 s on 16 vCPUs (Intel Xeon).", "optB88-vdW single point on a slab in our DFT code, with a search for lower electronic states (188 atoms): 312 s on 16 vCPUs (AMD EPYC).", "RPBE single point on a slab in our DFT code, with a search for lower electronic states (188 atoms): 321 s on 16 vCPUs (Intel Xeon).", "rev-vdW-DF2 single point on a slab in our DFT code, with a search for lower electronic states (188 atoms): 115 s on 16 vCPUs (AMD EPYC).", "rev-vdW-DF2 force constants of an adsorbate by finite differences in our DFT code, 4 runs (207 atoms): 1,602 to 3,510 s each on 16 vCPUs (AMD EPYC, Intel Xeon).", "r²SCAN+rVV10 single point on a slab in our DFT code, with a search for lower electronic states (207 atoms): 596 s on 32 vCPUs (AMD EPYC).", "optB88-vdW single point on a slab in our DFT code, with a search for lower electronic states (207 atoms): 132 s on 32 vCPUs (AMD EPYC).", "RPBE single point on a slab in our DFT code, with a search for lower electronic states (207 atoms): 163 s on 32 vCPUs (AMD EPYC)."]}